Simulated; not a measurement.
{"formula": "BaMg(SeO4)2", "space_group": "R-3", "property": "dielectric response", "method": {"name": "r²SCAN perturbation theory, at 0 K", "program": "dft", "known_error": "In our tests against measurements, in r²SCAN, electronic permittivities of main-group and closed-shell compounds were typically 4% too high (65 crystals), and static ones under 20 were 4% off (85, mostly measured at room temperature)."}, "notes": ["The indices and the reflectance, at normal incidence, hold well below the gap and above the vibrations, and the polarisability is by Clausius and Mossotti's relation. A single permittivity is a mean over directions, and the single index and the reflectance follow from the mean electronic permittivity. The principal indices are listed lowest first, and the birefringence is their spread.", "Tensors have x along a and y in the plane of a and b, and a Born tensor is that of the atom at its site's listed position, with a row for each direction of the field. An element's sites are numbered in the structure's order.", "The listed frequencies are harmonic, at Γ and transverse, with each degenerate set given once. Stability away from Γ wasn't calculated.", "The remaining notes are on the crystal's structure and ground state.", "The gap in r²SCAN is typically 20 to 30% too narrow, by our tests."], "values": {"static_permittivity": 8.21, "electronic_permittivity": 2.91, "ionic_permittivity": 5.3, "refractive_index": 1.71, "principal_refractive_indices": [1.673, 1.721, 1.721], "birefringence": 0.048, "reflectance_below_the_gap": 0.068, "electronic_polarisability_Å3_per_formula_unit": 15.3, "static_permittivity_tensor": [[8.24, 0, 0], [0, 8.24, 0], [0, 0, 8.14]], "electronic_permittivity_tensor": [[2.96, 0, 0], [0, 2.96, 0], [0, 0, 2.8]], "born_charges_e": [{"site": "Ba", "mean": 2.64, "tensor": [[2.79, 0.1, 0], [-0.1, 2.79, 0], [0, 0, 2.34]]}, {"site": "Mg", "mean": 2.44, "tensor": [[2.4, -0.48, 0], [0.48, 2.4, 0], [0, 0, 2.52]]}, {"site": "Se", "mean": 3.31, "tensor": [[3.32, 0.07, 0], [-0.07, 3.32, 0], [0, 0, 3.27]]}, {"site": "O1", "mean": -1.45, "tensor": [[-1.29, 0.01, 0], [-0.01, -1.29, 0], [0, 0, -1.77]]}, {"site": "O2", "mean": -1.47, "tensor": [[-1.47, -0.34, -0.34], [-0.41, -1.62, -0.16], [-0.34, -0.19, -1.31]]}], "infrared_active_frequencies_cm-1": [88, 94, 129, 221, 284, 344, 348, 400, 449, 847, 857, 877], "permittivity_that_each_adds": [1.71, 1.15, 0.31, 0.08, 0.73, 0.01, 0.19, 0.42, 0.35, 0.1, 0.01, 0.23], "other_optical_frequencies_cm-1": [124, 145, 192, 269, 367, 434, 441, 854, 871, 897], "highest_polar_longitudinal_frequency_cm-1": 934}, "structure": {"cell": {"a": 5.044, "c": 22.519}, "sites": [["Ba", "3a", 0, 0, 0], ["Mg", "3b", 0, 0, 0.5], ["Se", "6c", 0, 0, 0.2417], ["O", "6c", 0, 0, 0.3151], ["O", "18f", 0.0129, 0.3612, 0.8882]], "relaxed_in": "r²SCAN", "starting_structure": "a calculated one from the Alexandria database"}, "ground_state": {"method": "r²SCAN", "program": "dft", "energy_above_hull_meV_per_atom": 18, "magnetic_order": "none"}, "notes_on_the_results": {"notes": ["Of the 5.30 that the ions add to the mean permittivity, 1.71 comes from the vibration at 88 cm⁻¹ (kinetic energy 64% Ba, 19% O and 14% Se), 1.15 from that at 94 cm⁻¹ (68% Ba, 16% O and 16% Se) and 0.73 from that at 284 cm⁻¹ (68% Mg and 29% O). The polar vibrations' mean frequency, weighted by what each adds and taken over inverse squares, is 117 cm⁻¹.", "The lowest optical vibration's kinetic energy is 64% Ba, 19% O and 14% Se, and the highest one's 79% O and 21% Se.", "The structure's symmetry forbids piezoelectricity."]}, "run_times": {"this_property": ["r²SCAN DFPT Γ-point phonons, permittivity and Born charges with their ground state (12 atoms, 64 k-points, further k-points of its own for the field's response): 45 s on 16 vCPUs (Intel Xeon)."]}}